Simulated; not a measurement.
{"formula": "Ca6Si2O", "space_group": "Fm-3m", "property": "spin–orbit splittings at the band edges", "method": {"name": "r²SCAN with spin–orbit coupling", "program": "dft", "known_error": "In our tests on 11 semiconductors with no atom heavier than tellurium, r²SCAN's split-off energies were typically 5% under the measured ones (in Carrier and Wei, arXiv:cond-mat/0403409), while its gaps are usually too narrow, and its spin splittings have had only one test against measurement (Sakano et al., arXiv:1205.3005)."}, "notes": ["The bands, and so the gap, were made self-consistent with spin–orbit coupling, with no atom moved.", "The crystal has an inversion, which with time reversal keeps every level twofold, so no band's spins are split.", "Coordinates of k are in the reciprocal axes of the conventional cell."], "caution": "The crystal's structure or ground state is in some doubt; see the notes after the results.", "values": {"r²SCAN_gap_without_the_coupling_eV": 0.46, "r²SCAN_gap_with_the_coupling_eV": 0.46, "valence_top_at": "near k = (0.15, 0.15, 0.15)", "conduction_bottom_at": "Γ", "valence_spin_splitting_meV": 0, "valence_spin_splitting_coefficient_α_eV_Å": 0, "conduction_spin_splitting_meV": 0, "conduction_spin_splitting_coefficient_α_eV_Å": 0}, "structure": {"cell": {"a": 9.538}, "sites": [["Ca", "24e", 0.2462, 0, 0], ["Si", "8c", 0.25, 0.25, 0.25], ["O", "4a", 0, 0, 0]], "relaxed_in": "r²SCAN", "starting_structure": "a calculated one from the Alexandria database"}, "ground_state": {"method": "r²SCAN", "program": "dft", "energy_above_hull_meV_per_atom": 89, "magnetic_order": "none"}, "notes_on_the_results": {"notes": ["Without the coupling, neither edge is a threefold level that lies clear of the other bands, so no split-off energy is given.", "The remaining notes are on the crystal's structure and ground state.", "Another structure of this formula, one from Alexandria in space group P2_1/c, lies 22 meV per atom below the crystal.", "In r²SCAN, a gap as narrow as this crystal's is often half the real one, or less."]}, "run_times": {"this_property": ["r²SCAN+SOC single point with band energies (9 atoms, 4×4×4 k-mesh, with a search for the band edges over many further k-points): 7 s on 16 vCPUs (AMD EPYC)."]}}